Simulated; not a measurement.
{"formula": "CsIrZnH6", "space_group": "P312", "property": "refractive index and optical absorption", "method": {"name": "r²SCAN by independent particles, moved to HSE06's gap, without excitons, local fields, phonons or spin–orbit coupling", "program": "dft", "known_error": "In our tests on 54 crystals with direct gaps over 1.2 eV, it missed the refractive index measured below the gap by 3% on average, while Abbe numbers were about a quarter too high, and absorption near the edge was often only half the measured."}, "notes": ["If p, d or f levels of Ir form a band edge, spin–orbit coupling mixes them, which can brighten a weak or forbidden transition, though not one that parity forbids.", "If this gap lies between the filled and the empty d levels of Ir, excitations within that shell can absorb light far below it.", "The onsets share the error of HSE06's gap. In our tests on nine compounds of Pd, Pt or Ir without moments, none an oxide, fluoride or chloride, HSE06 missed the measured gap by 0.3 eV on average, either way.", "Coordinates of k are in the reciprocal axes of the conventional cell.", "The remaining notes are on the crystal's structure and ground state.", "The gap in r²SCAN is typically 20 to 30% too narrow, by our tests.", "With spin–orbit coupling a gap in r²SCAN is usually too narrow, so it needn't be nearer the real one than the gap without."], "caution": "Some of these results are doubtful; see the notes after them.", "structure": {"cell": {"a": 4.621, "c": 6.574}, "sites": [["Cs", "1a", 0, 0, 0], ["Ir", "1d", "1/3", "2/3", 0.5], ["Zn", "1f", "2/3", "1/3", 0.5], ["H", "6l", 0.0505, 0.3732, 0.3488]], "relaxed_in": "r²SCAN", "starting_structure": "a calculated one from the Alexandria database"}, "values": {"refractive_index_at_long_wavelengths": 1.98, "electronic_permittivity": 3.92, "refractive_index_at_589_nm": 2.04, "refractive_index_at_589_nm_by_polarisation": {"across c": 2.08, "along c": 1.95}, "birefringence_at_long_wavelengths": 0.115, "birefringence_at_589_nm": 0.138, "abbe_number": 23, "onset_of_direct_absorption_at_1_per_μm_eV": 4.1, "onset_above_band_gap_eV": 0.31, "onset_of_direct_absorption_at_10_per_μm_eV": 4.32, "direct_absorption_at_589_nm_per_μm": 0, "efficiency_of_an_ideal_solar_cell_0.5_μm_thick_by_direct_absorption_percent": 0.0}, "ground_state": {"method": "r²SCAN", "program": "dft", "energy_above_hull_meV_per_atom": 0, "magnetic_order": "none"}, "notes_on_the_results": {"notes": ["Every transition is moved up by 0.59 eV, which makes the least direct gap 3.91 eV, as in HSE06. The band gap in HSE06 is 3.80 eV, and without phonons nothing is absorbed between the two.", "The transition across r²SCAN's least direct gap, at a point near k = (0, 0, 0.08), is weak: its Kane energy 2|p|²/m is 0.16 eV, as a mean over polarisations (0.23 across c and 0.00 along c). The first transition at that point whose mean Kane energy is 1 eV or more lies 2.26 eV higher.", "The polarisations' onsets lie close together: their spread, from where one reaches 1 per μm to where all do, is 0.06 eV.", "Up to 11 eV, the mean ε₂, smoothed by 0.1 eV, has peaks of 6.3 at 6.9 eV and 4.5 at 8.0 eV.", "Spin–orbit coupling, which is left out, narrows the least direct gap by 0.19 eV, and may move the onsets by as much."]}, "run_times": {"this_property": ["HSE06 single point with band energies (9 atoms, 48 k-points, bands at 6 k-points): 8 s on 16 vCPUs (AMD EPYC).", "r²SCAN single point with independent-particle optics (9 atoms, 180 k-points, 54 bands, k·p interpolation between the k-points): 48 s on 4 vCPUs (Intel Xeon).", "r²SCAN single point with independent-particle optics (9 atoms, 180 k-points, 1 k-point for the optics, 20 empty bands): 20 s on 4 vCPUs (Intel Xeon).", "Together these used 6.7 vCPU-minutes."]}}